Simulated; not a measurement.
{"formula": "Hf6GaBi2", "space_group": "P-62m", "property": "phonon-limited electrical resistivity", "method": {"name": "Harmonic phonons and their coupling to the electrons by linear response in r²SCAN, without spin–orbit coupling, and then the Boltzmann equation, whose result our own script scales to the converged plasma energy", "program": "dft", "known_error": "In our tests it gave 0.35 to 1.6 times the measured resistivities of 37 compounds, and typically 0.85 times."}, "notes": ["The mesh of phonons stands for a supercell 12 Å wide. The electrons' smearing of 0.4 eV, with which the phonons were calculated, can hide a weak charge-density wave. For the sums over the Fermi surface, the phonons and their coupling were interpolated onto a much denser mesh.", "The resistivity that is given without an axis is the inverse of the conductivity's mean over directions, the mean free path is a mean too, and the plasma energy a root mean square.", "Spin–orbit coupling is left out, which may matter with Bi.", "In our tests on 20 superconductors, λ in r²SCAN was typically 1.5 times the value inferred from experiment."], "caution": "Some of these results are doubtful; see the notes after them.", "values": {"resistivity_300K_microohm_cm": 56, "resistivity_by_axis_300K_microohm_cm": {"a": 130, "c": 27}, "resistivity_rise_300K_percent_per_K": 0.35, "resistivity_77K_microohm_cm": 11, "resistivity_of_8nm_wire_along_best_of_three_axes_300K_microohm_cm": 43, "current_weighted_mean_free_path_300K_nm": 9.4, "drude_lifetime_300K_fs": 25, "electronic_thermal_conductivity_by_wiedemann_franz_300K_W_per_m_K": 13, "plasma_energy_eV": 1.8, "plasma_energy_by_axis_eV": {"a": 1.3, "c": 2.6}, "root_mean_square_fermi_speed_1e6_m_per_s": 0.3, "states_of_both_spins_at_fermi_level_per_eV_per_atom": 0.31, "electron_phonon_coupling_lambda": 0.17, "transport_electron_phonon_coupling": 0.17, "phonon_energy_below_which_half_of_the_transport_coupling_lies_meV": 13, "phonon_energy_below_which_half_of_the_resistivity_at_77K_lies_meV": 12}, "structure": {"cell": {"a": 7.591, "c": 3.959}, "sites": [["Hf", "3f", 0.3902, 0, 0], ["Hf", "3g", 0.7631, 0, 0.5], ["Ga", "1a", 0, 0, 0], ["Bi", "2d", "1/3", "2/3", 0.5]], "relaxed_in": "r²SCAN", "starting_structure": "a calculated one from the Open Quantum Materials Database"}, "ground_state": {"method": "r²SCAN", "program": "dft", "energy_above_hull_meV_per_atom": 0, "magnetic_order": "none"}, "notes_on_the_results": {"notes": ["In μΩ cm, the resistivity is 1207 times the transport coupling, λ_tr, over the square of the plasma energy in eV, times 0.98 for how fully 300 K excites the phonons, and times 0.97 for the rest: the current favours the states that scatter least, and the bands change within kT of the Fermi level. The rise with temperature and the value at 77 K are by Ziman's formula, which at 77 K lay 10 to 80% above the full Boltzmann equation in our tests.", "The wire is a square one along c, the best of three directions at right angles, whose walls scatter every electron diffusely. Wires in other directions may differ: in our two tests on cubic metals, they gave up to 7% more in NiAl, and about twice as much in ReO₃.", "The mean free path isn't scaled to the converged plasma energy, and its convergence with the mesh for the Fermi surface wasn't checked. With an eighth of the points on the mesh for the Fermi surface, the resistivity comes out within 1%, and the wire's differs by 1%. The full mesh's density of states is within 3% of the converged one. The phonons' own mesh wasn't refined. At q = (0, 0, 0.5) and q = (0.5, 0, 0.5) in the reciprocal axes of the cell that is given, where a distortion would double the primitive cell, the phonons are merely interpolated, so an instability there could be missed."]}, "run_times": {"this_property": ["r²SCAN single point, 2 runs (9 atoms): 11 s (54 k-points) and 60 s (637 k-points) on 4 vCPUs (Intel Xeon).", "r²SCAN relaxation (9 atoms, 250 k-points, 2 steps): 23 s on 4 vCPUs (Intel Xeon).", "r²SCAN DFPT electron–phonon coupling with its ground state, Boltzmann resistivity and Eliashberg equations (9 atoms, 324 k-points, 12-point q-mesh, 6,144-point fine k- and q-mesh): 19 min on 60 vCPUs (Intel Xeon).", "Together these used 19 vCPU-hours."]}}